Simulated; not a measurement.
{"formula": "PbAlSbO6", "space_group": "P-31c", "property": "spin–orbit splittings at the band edges", "method": {"name": "r²SCAN with spin–orbit coupling", "program": "dft", "known_error": "In our tests on 11 semiconductors with no atom heavier than tellurium, r²SCAN's split-off energies were typically 5% under the measured ones (in Carrier and Wei, arXiv:cond-mat/0403409), while its gaps are usually too narrow, and its spin splittings have had only one test against measurement (Sakano et al., arXiv:1205.3005)."}, "notes": ["The bands, and so the gap, were made self-consistent with spin–orbit coupling, with no atom moved.", "The crystal has an inversion, which with time reversal keeps every level twofold, so no band's spins are split.", "Coordinates of k are in the reciprocal axes of the conventional cell."], "values": {"r²SCAN_gap_without_the_coupling_eV": 0.93, "r²SCAN_gap_with_the_coupling_eV": 0.95, "valence_top_at": "near k = (0.5, −0.25, 0.33)", "conduction_bottom_at": "Γ", "valence_spin_splitting_meV": 0, "valence_spin_splitting_coefficient_α_eV_Å": 0, "conduction_spin_splitting_meV": 0, "conduction_spin_splitting_coefficient_α_eV_Å": 0}, "structure": {"cell": {"a": 5.077, "c": 9.149}, "sites": [["Pb", "2b", 0, 0, 0], ["Al", "2c", "1/3", "2/3", 0.25], ["Sb", "2d", "2/3", "1/3", 0.25], ["O", "12i", 0.0111, 0.3634, 0.1358]], "relaxed_in": "r²SCAN", "starting_structure": "a calculated one from the Alexandria database"}, "ground_state": {"method": "r²SCAN", "program": "dft", "energy_above_hull_meV_per_atom": 17, "magnetic_order": "none"}, "notes_on_the_results": {"notes": ["Without the coupling, neither edge is a threefold level that lies clear of the other bands, so no split-off energy is given.", "The remaining notes are on the crystal's structure and ground state.", "At its size, the gap in r²SCAN is typically 20 to 40% too narrow, by our tests, and can be under half the real one."]}, "run_times": {"this_property": ["r²SCAN+SOC single point with band energies (18 atoms, 75 k-points, with a search for the band edges over many further k-points): 16 s on 16 vCPUs (Intel Xeon)."]}}